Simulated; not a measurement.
{"formula": "Cr2V4O13", "space_group": "P2_1/c", "property": "relaxed structure and formation energy", "method": {"name": "r²SCAN+U (U = 1 eV on Cr and 1 eV on V)", "program": "dft", "known_error": "On oxides and halides with a U in our tests, it missed measured formation enthalpies by 0.03 eV per atom and volumes by 1% on average. Its competing phases and elements may have used any of our builds. Put on one zero, their energies agreed within 0.13 meV per atom in nine of ten, but about one magnetic run in fifty ended in another state."}, "notes": ["The hull is built from a list of measured and predicted phases of these elements, in the same method. Most of those were relaxed by a learned potential and then loosely by DFT, which in a few left the potential's cell as it was.", "The energies of the metals with a U, and of O₂, F₂ and Cl₂, each have a shift that is fitted to measured formation enthalpies.", "A label such as Cr1 counts that element's sites, in the structure's order.", "The formation energy is relative to Cr's fitted energy, V's fitted energy and O₂'s fitted energy.", "Our list of phases has no other structure of this formula, so none was compared.", "In our tests on oxides, the gap in r²SCAN with a U missed measured ones by 0.5 eV on average, and was about as often too wide as too narrow.", "r²SCAN+U can choose the wrong magnetic order, or give one to a crystal that really has none."], "structure": {"cell": {"a": 8.292, "b": 9.323, "c": 14.516, "beta": 102.6}, "sites": [["Cr", "4e", 0.1896, 0.0012, 0.0156], ["Cr", "4e", 0.3127, 0.5012, 0.9921], ["V", "4e", 0.0347, 0.2106, 0.5936], ["V", "4e", 0.2464, 0.2231, 0.8293], ["V", "4e", 0.3585, 0.7388, 0.6746], ["V", "4e", 0.4575, 0.7067, 0.4081], ["O", "4e", 0.0067, 0.1144, 0.0472], ["O", "4e", 0.1131, 0.2244, 0.7171], ["O", "4e", 0.1501, 0.634, 0.9261], ["O", "4e", 0.1585, 0.1159, 0.5414], ["O", "4e", 0.1772, 0.1123, 0.9007], ["O", "4e", 0.2164, 0.6172, 0.6292], ["O", "4e", 0.2743, 0.1146, 0.3769], ["O", "4e", 0.3444, 0.6169, 0.1068], ["O", "4e", 0.3551, 0.616, 0.4751], ["O", "4e", 0.3423, 0.7103, 0.2895], ["O", "4e", 0.3574, 0.1325, 0.0855], ["O", "4e", 0.4436, 0.1615, 0.8168], ["O", "4e", 0.4897, 0.6163, 0.9514]], "relaxed_in": "r²SCAN+U (U = 1 eV on Cr and 1 eV on V)", "before_relaxation": {"source": "a calculated one from the Materials Project", "space_group": "P2_1/c", "cell": {"a": 8.484, "b": 9.552, "c": 14.904, "beta": 103.11}, "sites": [["Cr", "4e", 0.1894, 0.0017, 0.0132], ["Cr", "4e", 0.3099, 0.5008, 0.9906], ["V", "4e", 0.0349, 0.2107, 0.5918], ["V", "4e", 0.2426, 0.2248, 0.8287], ["V", "4e", 0.3585, 0.7413, 0.6724], ["V", "4e", 0.4567, 0.7094, 0.4078], ["O", "4e", 0.0083, 0.1144, 0.0467], ["O", "4e", 0.1195, 0.2208, 0.714], ["O", "4e", 0.1505, 0.6361, 0.9243], ["O", "4e", 0.1522, 0.1152, 0.5371], ["O", "4e", 0.1733, 0.1123, 0.8982], ["O", "4e", 0.2221, 0.6153, 0.6272], ["O", "4e", 0.2626, 0.1123, 0.3747], ["O", "4e", 0.3366, 0.6138, 0.1056], ["O", "4e", 0.3492, 0.6176, 0.4703], ["O", "4e", 0.3488, 0.7131, 0.2882], ["O", "4e", 0.3585, 0.1337, 0.0814], ["O", "4e", 0.4435, 0.1706, 0.8225], ["O", "4e", 0.4895, 0.6153, 0.9528]]}}, "values": {"formation_energy_eV_per_atom": -2.358, "energy_above_hull_meV_per_atom": 0, "band_gap_eV": 2.19, "gap_is_direct": false, "least_direct_gap_eV": 2.23, "density_g_per_cm3": 3.13, "volume_Å3_per_atom": 14.41, "magnetic_order": "antiferromagnetic", "kind_of_order_is_decided_in_this_method": true, "net_moment_μB_per_formula_unit": 0.0, "dimensions_of_bonding": 3, "is_polar": false, "nearest_neighbours_Å": {"V–O": 1.65, "Cr–O": 1.92}, "neighbours": {"Cr1 and Cr2": "6 O at 1.92 to 2.01 Å [CrO₆ octahedron, angles 79 to 97°]", "V1, V2, V3 and V4": "4 O at 1.65 to 1.78 Å [VO₄ tetrahedron]", "O1 and O13": "1 V at 1.76 to 1.77 Å and 2 Cr at 1.98 to 2.01 Å", "O2 and O10": "2 V at 1.76 to 1.78 Å (142 to 163° apart)", "O3, O4, O5, O6, O7, O8, O9 and O11": "1 V at 1.65 to 1.67 Å and 1 Cr at 1.92 to 1.96 Å (V–O–Cr 131 to 175°)", "O12": "2 V at 1.77 and 1.78 Å (136° apart)"}, "shortest_distances_of_other_pairs_Å": {"Cr–Cr": 3.06, "Cr–V": 3.28, "V–V": 3.29}, "lowest_mixture_of_other_formulas": [{"formula": "CrVO4", "space_group": "Cmcm", "share_of_atoms": 0.632, "formation_energy_eV_per_atom": -2.367, "structure_is_from": "the Materials Project"}, {"formula": "V2O5", "space_group": "P4/n", "share_of_atoms": 0.368, "formation_energy_eV_per_atom": -2.296, "structure_is_from": "our own calculations"}], "energy_above_that_mixture_meV_per_atom": -17}, "measured": ["Measured on V4Cr2O13 (P21/c): band gap 2.52 eV (film, UV-vis spectroscopy).", "Measured: volume 14.33 Å³/atom (298 K, diffraction)."], "notes_on_the_results": {"notes": ["DFT reaches this structure both by itself and after a learned potential has taken the relaxation's first steps. No distortion of lower symmetry was looked for, except any that an order of spins or orbitals brings, so the crystal may be unstable against one.", "Through its 6 O, each Cr shares an edge with 1 Cr, and corners with 6 V. Through their 4 O, V1 and V4 each share corners with 4 Cr and 1 V (V–O–V 142 to 163°). Through their 4 O, V2 and V3 each share corners with 2 Cr and 2 V (V–O–V 136 to 163°).", "The V₂O₅ in the mixture lies 11 meV per atom below a measured form, which is in space group Pmmn (COD 2020756).", "The relaxed crystal is itself among the listed phases, one from the Materials Project, and the Materials Project or the COD lists a sample in its space group.", "Occupations of the d shells' natural orbitals, out of 1 for each spin, with U = 1 eV on Cr and 1 eV on V: Cr1, majority 0.96, 0.95 × 2, 0.30, 0.29 and minority 0.24, 0.23, 0.09 × 2, 0.08; Cr2, majority 0.96, 0.95 × 2, 0.30, 0.29 and minority 0.24, 0.23, 0.09 × 3; V1, majority 0.36, 0.35, 0.34, 0.33, 0.32 and minority 0.34, 0.32, 0.30, 0.28, 0.27; V2, majority 0.37, 0.34, 0.33, 0.32, 0.29 and minority 0.36, 0.33, 0.31, 0.29, 0.27. Other sites are left out.", "The band gap is indirect, from the zone-boundary point k = (0, 0, 0.5) to the zone-boundary point k = (0.5, 0.5, 0). The least direct gap lies at a point near k = (0.13, 0.17, −0.08). Here k is in the reciprocal axes of the conventional cell."]}, "run_times": {"relaxation_and_ground_state": ["The learned potential PET-OMat, first guess at the structure, which DFT may not use (76 atoms): 22 s on 4 vCPUs (AMD EPYC).", "r²SCAN+U single point, 55 runs: from 21 s (76 atoms, 12 k-points, spin-polarised, light settings) to 2.5 min (152 atoms, 9 k-points, spin-polarised, light settings) on 16 vCPUs, summing to 45 min.", "r²SCAN+U relaxation, 2 runs (76 atoms, spin-polarised): 53 s (6 k-points, 6 steps) and 88 s (12 k-points, 7 steps) on 16 vCPUs (AMD EPYC).", "r²SCAN+U single point with band energies, 3 runs (76 atoms, 36 k-points, spin-polarised): from 2.1 min (bands at 15 k-points) to 3.8 min (bands at 61 k-points) on 16 vCPUs (AMD EPYC), summing to 8.7 min.", "Together these used 15 vCPU-hours."]}}